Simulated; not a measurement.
{"formula": "LaFe2C2", "space_group": "Fddd", "property": "magnetic ground state among collinear orders", "method": {"name": "r²SCAN", "program": "dft", "known_error": "On metals of V to Ni other than oxides and halides in our tests, it told rightly whether a magnet has a net moment or is an antiferromagnet in 82 of 96, made strong magnets' net moments 14% too large on average, and gave moments to 13 of 22 that have no magnetic order. Its competing phases and elements may have used any of our builds. Put on one zero, their energies agreed within 0.13 meV per atom in nine of ten, but about one magnetic run in fifty ended in another state."}, "notes": ["The moments are spins alone, and a site's is that within a sphere whose radius is about 0.4 of its atom's shortest bond.", "r²SCAN puts the magnetic metals Cr, Fe and Co too low in energy beside many of their compounds, so one that has been made can seem unstable, most of all where that element is among its competing phases.", "Plain r²SCAN's moments in the antiferromagnetic metals that we tested were about right where the measured ones are large, but 1 to 2 μB too high where those are about 2 μB or less. Plain r²SCAN also gives moments, small or large, to many metals that have no magnetic order."], "caution": "Some of these results are doubtful; see the notes after them.", "structure": {"origin_choice": 2, "cell": {"a": 5.968, "b": 8.663, "c": 9.347}, "sites": [["La", "8a", 0.125, 0.125, 0.125], ["Fe", "16g", 0.125, 0.125, 0.4919], ["C", "16f", 0.125, 0.4492, 0.125]], "relaxed_in": "r²SCAN", "starting_structure": "a calculated one from the Alexandria database"}, "values": {"magnetic_order": "antiferromagnetic", "kind_of_order_is_decided_in_this_method": false, "net_moment_μB_per_formula_unit": 0.0, "site_moments_μB": {"Fe": [1.07, -1.07]}}, "ground_state": {"method": "r²SCAN", "program": "dft", "energy_above_hull_meV_per_atom": 152}, "notes_on_the_results": {"notes": ["Another structure of this formula, one from Alexandria in space group I4/mmm, lies 29 meV per atom below the crystal.", "The magnetic order is undecided, since the lowest states are too close to rank with confidence. The values are for one of them. Spins are opposed in all of the Fe–Fe pairs at 2.49 Å and in none at 2.63 Å. The spins form alternating (001) layers, 2.3 Å apart.", "This is the lowest state found from 16 collinear starts. With the two compared states relaxed and with the full k-points, this state lies 2.3 meV per Fe below the state without moments."]}}